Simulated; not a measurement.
{"formula": "RbTiO(AsO4)", "space_group": "Pna2_1", "property": "the electronic and static permittivities, Born charges and optical vibrations at Γ", "method": {"name": "the dielectric response, starting from the crystal as relaxed in HSE06", "program": "our DFT code", "run_in": "HSE06", "as_run": ["Our DFT code calculated the response to a field and the vibrations at Γ by perturbation theory in HSE06, for the relaxed crystal. The force constants come from a coarser k-mesh than usual, and are corrected by the change that r²SCAN shows between the two."], "by_quantity": ["birefringence: HSE06, of the electrons alone, at long wavelengths; in size", "refractive index: HSE06, of the electrons alone, at long wavelengths"], "in_general": "Perturbation theory gives the electronic permittivity and, except in most magnets, the Born charges. Where it can't take the ground state's functional, another stands in. Harmonic vibrations give the ions' part. Against measurements, r²SCAN's electronic permittivity was typically 5% off (HSE06's 2%), at worst 31% high or 66% low, and the top frequency 3%. Across 120 crystals, r²SCAN's static permittivity was typically 4% off below 20, and 21% above. Our DFT code gives the electrons' response and force constants. A repeat uses VASP. Our own scripts take slopes where runs give only forces or Berry phases, impose symmetry and sum rules, find the modes, and apply Gonze and Lee's formulas."}, "notes": ["Our DFT code calculated the response to a field and the vibrations at Γ by perturbation theory in HSE06, for the relaxed crystal. The force constants come from a coarser k-mesh than usual, and are corrected by the change that r²SCAN shows between the two."], "values": {"electronic_permittivity": 3.26, "static_permittivity": 15.6, "refractive_index": 1.804, "birefringence": 0.076, "lowest_optical_vibration_at_Γ_in_cm⁻¹": 43, "highest_vibration_at_Γ_without_the_longitudinal_shift_in_cm⁻¹": 961, "highest_vibration_at_Γ_with_the_longitudinal_shift_in_cm⁻¹": 963}, "structure": {"cell": {"a": 13.295, "b": 6.699, "c": 10.769}, "sites": [["Rb", "4a", 0.1092, 0.1935, 0], ["Rb", "4a", 0.1183, 0.7824, 0.2494], ["Ti", "4a", 0.1286, 0.5043, 0.5718], ["Ti", "4a", 0.2483, 0.7667, 0.8221], ["As", "4a", 0, 0.332, 0.3156], ["As", "4a", 0.1798, 0.0059, 0.563], ["O", "4a", 0.0123, 0.5356, 0.6832], ["O", "4a", 0.0138, 0.4917, 0.4324], ["O", "4a", 0.101, 0.8177, 0.8375], ["O", "4a", 0.104, 0.191, 0.2935], ["O", "4a", 0.1088, 0.206, 0.5952], ["O", "4a", 0.1103, 0.8045, 0.5275], ["O", "4a", 0.2181, 0.5609, 0.6837], ["O", "4a", 0.2181, 0.4479, 0.435], ["O", "4a", 0.2431, 0.5445, 0.9399], ["O", "4a", 0.2431, 0.4604, 0.1838]], "relaxed_in": "HSE06", "starting_structure": "a measured one from the Crystallography Open Database"}, "notes_on_the_results": {"notes": ["Electronic permittivity ε∞, with the ions held: 3.15 along a, 3.19 along b and 3.43 along c, with a mean of 3.26. Well below the gap and above the vibrations, the mean gives a refractive index of 1.804, and the birefringence is 0.076.", "Born charges in e, as means over directions, with their range over an element's sites: Rb +1.28, Ti +5.44 to +5.71, As +3.83 to +3.90, O −2.68 to −1.93.", "Static permittivity, with the ions free and the cell held: 12.4 along a, 13.7 along b and 20.7 along c, with a mean of 15.6. Of the 12.3 that the ions add to the mean, 0.98 comes from the vibration at 231 cm⁻¹ (kinetic energy 52% O, 33% Ti and 15% As). The lowest vibration that adds 0.1 or more is at 43 cm⁻¹ (41% Rb, 31% O, 14% Ti and 14% As), and adds 0.24. The polar vibrations' mean frequency, weighted by what each adds and taken over inverse squares, is 132 cm⁻¹.", "Optical vibrations at Γ, without the longitudinal shift, run from 43 to 961 cm⁻¹, and number 189. The lowest one's kinetic energy is 41% Rb, 31% O, 14% Ti and 14% As, and the highest one's 85% O and 11% As. With the field that a long polar wave brings, the highest frequency in any direction is 963 cm⁻¹."]}, "run_times": {"this_calculation": ["Our DFT code, HSE06 DFPT Γ-point phonons with their ground state (64 atoms, 4 k-points): 78 min on 32 vCPUs (AMD EPYC).", "Our DFT code, r²SCAN DFPT Γ-point phonons with their ground state, 2 runs (64 atoms): 3.5 min (4 k-points) and 9.4 min (12 k-points) on 16 vCPUs.", "Our DFT code, HSE06 single point (64 atoms, 4 k-points): 2.6 min on 16 vCPUs (Intel Xeon).", "Our DFT code, HSE06 DFPT permittivity and Born charges with their ground state (64 atoms, 4 k-points): 27 min on 32 vCPUs (Intel Xeon).", "Together these used 60 vCPU-hours."]}}